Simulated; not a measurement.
{"subject": "A step of wet etching: the Si–Ge bond of Si(GeH₃)₂(OH)–GeH₃, attacked in water by H₂O₂ with NH₃, as an oxidant, with 3 further water molecules", "context": "The cluster is a free molecule that stands for one site of SiGe, with no lattice to hold it. The etchant is met in the SC-1 clean. Clusters and etchants are crossed systematically, so this needn't be a workable etch, and one step's rate isn't a film's etch rate.", "cluster_smiles": "O[Si:1]([GeH3])([GeH3])[GeH3:2]", "etchant_smiles": "[OH:3][OH:4].N", "numbered_atoms": "1 is the centre, 2 leaves it, and 3 or an atom like it attacks, and parts from 4. Protons on N, O, S and halogens are free to move, so the names are of the starting forms.", "total_charge": 0, "method": {"search": "A learned potential (OrbMol-v2), with a correction for the solvent that we fitted to DFT, searched at random for the complexes, intermediates and saddles, with protons passing directly or by way of the other molecules. It kept only paths on which the named etchant breaks the named bond, though a water may bind the centre too, and which leave the cluster's other bonds whole. So an attack by another of the molecules, on another bond or on a capping group may be faster. Most of that search ran on a quicker network that we taught to copy the potential, which then refined the lowest. All structures are closed shells, so no path by way of radicals, or of the solid's own electrons and holes, was searched.", "structures_and_vibrations": "B3LYP-D4 in PySCF, in a C-PCM continuum of water with SMD's radii (but at least 2 Å for metals), then converged the lowest candidates, followed each saddle downhill to both its ends by relaxations in short steps, and gave the vibrations, by differences of its forces. Its basis is def2-SVP on H to F, and def2-TZVP on heavier atoms without the main groups' f functions, with diffuse functions on N, chalcogens and halogens. Every structure, vibration and energy here is from DFT or beyond. ", "energies": "Final energies are single points by PySCF, in the def2-TZVPD basis with density fitting, in SMD's continuum of water at 25 °C, with SMD18's radii for Br and I and at least 2 Å for each metal. Elements past Kr have def2's scalar-relativistic core potentials, and there is no other relativity, no spin–orbit coupling and no counterpoise correction. The second continuum is C-PCM, with 1.2 times the van der Waals radii (1.32 Å for H, and at least 2.4 Å for metals) and no surface tensions. The values in a vacuum are on the same structures. There most ions with two or more negative charges don't bind their last electrons, which only the basis holds in. CCSD(T) is a composite estimate of its basis limit in a vacuum, with ωB97M-V's solvation energy added: Hartree–Fock in quadruple zeta, MP2's correlation extrapolated from triple and quadruple zeta (both by PySCF), and Psi4's DLPNO-CCSD(T) less its local MP2 in triple zeta, with its normal cut-offs, but for a tight one on pairs and looser ones on triples. The bases are jun-cc-pV(n+d)Z for H, B to F and Al to Cl, cc-pwCVnZ for the d block, and aug-cc-pwCVnZ less its highest diffuse shell for the heavier p block, with core potentials from Cu on. The d block's outer cores and the heavier p block's d shells are correlated, and other cores are frozen. On 14 small reactions of ours, the local approximation was 0.014 eV (0.6% of their mean size) from canonical CCSD(T) on average, and at most 0.04 eV (3%), and bound every complex a little too weakly.", "charges_and_bond_orders": "Charges, Wiberg's bond orders (both in intrinsic atomic orbitals) and frontier levels are ωB97M-V's in SMD. Atoms are numbered by their lines in that point's own structure, and angles are in degrees.", "free_energies": "A free energy adds to each method's energy the zero-point and thermal terms of a rigid rotor and harmonic oscillator, with Grimme's free-rotor entropy for soft modes, at 1 mol/L. Each state is the lowest arrangement that was found for it, with no symmetry number or entropy of conformers, so values are for one bond. Changes of conformer and of hydrogen bonds, the moves of protons away from an intermediate's centre or within the reactants' and products' complexes, and a metal's uptake of water are all taken to be fast.", "barriers_and_rates": "The barrier is the largest rise in free energy along the path, from the separate reactants, their complex, or any intermediate that is reached before that rise's top. B3LYP-D4, with estimated thermal terms, judges which minima off the path are so reached. But where such a minimum seemed deep enough to raise the barrier, and its way in lay within about 30 kJ/mol of that top, ωB97M-V at 25 °C settles it for all methods. Every method's barrier is along the path that is lowest by ωB97M-V, which needn't be its own lowest. Rates are Eyring's, with no tunnelling or recrossing. The continuum is that of pure water at 25 °C at every temperature, which is a rough stand-in for a hot or concentrated bath, and its own entropy is counted in the energy. Bringing molecules together costs a gas's entropy here, so a barrier from the separate reactants probably grows too fast with temperature, by roughly 15 kJ/mol in 100 K, and these rates give no reliable activation energy."}, "known_errors": "These calculations missed their check against measurements, in every method. On 31 measured rates of molecules in water, ωB97M-V's barriers are 13 kJ/mol (17%) off on average, which is over a hundredfold in rate. It orders 49 of 53 clearly different pairs of molecules' rates rightly, but its differences are about as far off as the measured ones are large. Against 19 etch rates of Si, Ge and their compounds, each taken as one site's barrier, it's 27 kJ/mol (30%) off, and orders only 16 of 21 clear pairs rightly, so it doesn't predict selectivities. Its 22 activation energies are 30 kJ/mol (51%) too low on average. No molecule tested an oxidation, fluoride's attack on Si, or any bond of Si or Ge but Si–O, and nothing tested HfO₂, ZrO₂, a low-k film or any III–V compound but AlN. For bonds of Ge, ωB97M-V rightly makes SiGe slower than Si in TMAH, but with a barrier 40 kJ/mol (46%) too high. That of Ge in H₂O₂ is 57 (83%) too high, which wrongly makes it slower than Si there, though it really etches far faster. In our oxidations by peroxides, ωB97M-V is on average 14 kJ/mol (about 12% of the barrier) above CCSD(T) at 100 highest saddles whose O–O is over 1.7 Å, by up to 49, but on average level with it at 292 shorter ones. So a barrier with a long O–O is probably too high, and its choice between two mechanisms with unlike O–O lengths is unreliable. The products' complex is the lowest oxidised form that was found, which may lie further steps beyond the last saddle. In our own tests, three new searches in place of the one, with an earlier and less thorough way of following them up, moved 102 barriers by 4 kJ/mol (6%) on average, 13 of them by over 10, and by at most 26. Converging and vibrating the structures again in a triple-zeta basis on every atom moved 21 smaller cases' barriers by 1.2 kJ/mol (1.4%) on average, and by at most 4. The forces leave out the grid's response. Adding it, on a finer grid, moved 34 structures' free energies by 0.3 kJ/mol on average (0.4% of a typical barrier), and by at most 3.", "separate_reactants": {"about": "The zero of every level is the cluster alone at 1 mol/L, and the etchant together with its waters at 1 mol/L, each in the continuum. That leaves out the coming together of NH₃ and H₂O₂ from a dilute bath, whose free energy is +3 kJ/mol by ωB97M-V at 1 mol/L, from three waters round each.", "cluster": {"centre": "Si2", "centre's_charge": 0.64, "centre's_neighbours": [{"atoms": "Si2–Ge5", "group": "GeH₃, which leaves", "length_ang": 2.399, "bond_order": 0.94, "charge": 0.19}, {"atoms": "Si2–O1", "group": "OH", "length_ang": 1.68, "bond_order": 0.74, "charge": -0.9, "hydrogen_bonds_accepted": 0, "angle_from_the_leaving_atom": 111}, {"atoms": "Si2–Ge3", "group": "GeH₃", "length_ang": 2.399, "bond_order": 0.94, "charge": 0.19, "angle_from_the_leaving_atom": 109}, {"atoms": "Si2–Ge4", "group": "GeH₃", "length_ang": 2.391, "bond_order": 0.97, "charge": 0.22, "angle_from_the_leaving_atom": 110}], "highest_filled_eV": -9.041, "lowest_empty_eV": 0.87}, "etchant_with_its_waters": {"molecules": "H₂O₂ + NH₃ + 3 H₂O", "highest_filled_eV": -10.094}}, "mechanism": "oxidation in several steps", "lowest_path_found": [{"point": "the reactants' complex", "molecules": "Ge₃SiH₉O⁻ + H₂O₂ + NH₄⁺ + 3 H₂O", "free_energy_at_25_C_kJ_per_mol": {"ωB97M-V": 18.1, "PBE0-D3(BJ)": 9.4, "r²SCAN-D4": 6.1, "LC-ωPBE-D3(BJ)": 15.5, "ωB97M-V in C-PCM": 17.1}, "energy_without_thermal_terms_by_ωB97M-V_kJ_per_mol": -47.1, "centre": "Si2", "centre's_charge": 0.68, "centre's_neighbours": [{"atoms": "Si2–Ge5", "group": "GeH₃, which leaves", "length_ang": 2.406, "bond_order": 0.92, "charge": 0.16}, {"atoms": "Si2–O1", "group": "O", "length_ang": 1.624, "bond_order": 0.88, "charge": -1.0, "hydrogen_bonds_accepted": 3, "angle_from_the_leaving_atom": 111}, {"atoms": "Si2–Ge3", "group": "GeH₃", "length_ang": 2.404, "bond_order": 0.92, "charge": 0.16, "angle_from_the_leaving_atom": 107}, {"atoms": "Si2–Ge4", "group": "GeH₃", "length_ang": 2.404, "bond_order": 0.92, "charge": 0.16, "angle_from_the_leaving_atom": 107}]}, {"point": "saddle 1", "what": "Between the two ends of its descents, Si2–O6 forms.", "unstable_mode_per_cm": "104i", "that_mode_mostly_changes": ["Si2–O6"], "free_energy_at_25_C_kJ_per_mol": {"ωB97M-V": 68.7, "PBE0-D3(BJ)": 71.7, "r²SCAN-D4": 61.4, "LC-ωPBE-D3(BJ)": 75.5, "ωB97M-V in C-PCM": 73.2}, "energy_without_thermal_terms_by_ωB97M-V_kJ_per_mol": -6.4, "centre": "Si2", "centre's_charge": 0.69, "centre's_neighbours": [{"atoms": "Si2–Ge5", "group": "GeH₃, which leaves", "length_ang": 2.393, "bond_order": 0.93, "charge": 0.18}, {"atoms": "Si2–O1", "group": "OH", "length_ang": 1.684, "bond_order": 0.73, "charge": -0.88, "hydrogen_bonds_accepted": 1, "angle_from_the_leaving_atom": 121}, {"atoms": "Si2–Ge3", "group": "GeH₃", "length_ang": 2.391, "bond_order": 0.94, "charge": 0.2, "angle_from_the_leaving_atom": 113}, {"atoms": "Si2–Ge4", "group": "GeH₃", "length_ang": 2.428, "bond_order": 0.88, "charge": 0.13, "angle_from_the_leaving_atom": 101}, {"atoms": "Si2–O6", "group": "O(O)", "length_ang": 2.467, "bond_order": 0.15, "charge": -0.6, "hydrogen_bonds_accepted": 1, "angle_from_the_leaving_atom": 80}]}, {"point": "intermediate 1", "what": "an adduct", "molecules": "Ge₃SiH₁₁O₃⁻ + NH₄⁺ + 3 H₂O", "free_energy_at_25_C_kJ_per_mol": {"ωB97M-V": 31.5, "PBE0-D3(BJ)": 34.5, "r²SCAN-D4": 23.5, "LC-ωPBE-D3(BJ)": 44.9, "ωB97M-V in C-PCM": 30.3}, "energy_without_thermal_terms_by_ωB97M-V_kJ_per_mol": -43.5, "centre": "Si2", "centre's_charge": 0.87, "centre's_neighbours": [{"atoms": "Si2–Ge5", "group": "GeH₃, which leaves", "length_ang": 2.427, "bond_order": 0.86, "charge": 0.13}, {"atoms": "Si2–O1", "group": "OH", "length_ang": 1.705, "bond_order": 0.68, "charge": -0.89, "hydrogen_bonds_accepted": 1, "angle_from_the_leaving_atom": 123}, {"atoms": "Si2–Ge3", "group": "GeH₃", "length_ang": 2.405, "bond_order": 0.9, "charge": 0.15, "angle_from_the_leaving_atom": 118}, {"atoms": "Si2–Ge4", "group": "GeH₃", "length_ang": 2.559, "bond_order": 0.69, "charge": -0.02, "angle_from_the_leaving_atom": 90}, {"atoms": "Si2–O6", "group": "O(O)", "length_ang": 1.834, "bond_order": 0.47, "charge": -0.55, "hydrogen_bonds_accepted": 1, "angle_from_the_leaving_atom": 85}]}, {"point": "saddle 2", "what": "Between the two ends of its descents, Ge5–O6 forms, Si2–Ge5 breaks, O6–O7 breaks and H12 moves from O1 to O7.", "unstable_mode_per_cm": "449i", "that_mode_mostly_changes": ["O6–O7", "Ge5–O6"], "free_energy_at_25_C_kJ_per_mol": {"ωB97M-V": 57.2, "PBE0-D3(BJ)": 48.1, "r²SCAN-D4": 15.4, "LC-ωPBE-D3(BJ)": 83.2, "ωB97M-V in C-PCM": 58.1}, "energy_without_thermal_terms_by_ωB97M-V_kJ_per_mol": -17.4, "centre": "Si2", "centre's_charge": 0.9, "centre's_neighbours": [{"atoms": "Si2–Ge5", "group": "GeH₃, which leaves", "length_ang": 2.576, "bond_order": 0.61, "charge": 0.09}, {"atoms": "Si2–O1", "group": "OH", "length_ang": 1.733, "bond_order": 0.6, "charge": -0.9, "hydrogen_bonds_accepted": 1, "angle_from_the_leaving_atom": 159}, {"atoms": "Si2–Ge3", "group": "GeH₃", "length_ang": 2.402, "bond_order": 0.9, "charge": 0.15, "angle_from_the_leaving_atom": 95}, {"atoms": "Si2–Ge4", "group": "GeH₃", "length_ang": 2.439, "bond_order": 0.85, "charge": 0.12, "angle_from_the_leaving_atom": 90}, {"atoms": "Si2–O6", "group": "O(O)", "length_ang": 1.737, "bond_order": 0.61, "charge": -0.56, "hydrogen_bonds_accepted": 1, "angle_from_the_leaving_atom": 70}], "other_changing_bonds": [{"atoms": "Ge5–O6", "length_ang": 2.577, "bond_order": 0.16}, {"atoms": "O6–O7", "length_ang": 1.638, "bond_order": 0.8}]}, {"point": "the products' complex", "molecules": "Ge₃SiH₉O₂⁻ + NH₄⁺ + 4 H₂O", "free_energy_at_25_C_kJ_per_mol": {"ωB97M-V": -428.6, "PBE0-D3(BJ)": -413.6, "r²SCAN-D4": -426.5, "LC-ωPBE-D3(BJ)": -426.1, "ωB97M-V in C-PCM": -415.9}, "energy_without_thermal_terms_by_ωB97M-V_kJ_per_mol": -498.2, "centre": "Si2", "centre's_charge": 1.13, "centre's_neighbours": [{"atoms": "Si2–Ge5", "group": "GeH₃(O), which leaves", "length_ang": 3.207, "bond_order": 0, "charge": 0.81}, {"atoms": "Si2–O1", "group": "O", "length_ang": 1.609, "bond_order": 0.91, "charge": -1.02, "hydrogen_bonds_accepted": 3}, {"atoms": "Si2–Ge3", "group": "GeH₃", "length_ang": 2.403, "bond_order": 0.89, "charge": 0.13}, {"atoms": "Si2–Ge4", "group": "GeH₃", "length_ang": 2.41, "bond_order": 0.88, "charge": 0.11}, {"atoms": "Si2–O7", "group": "O(Ge)", "length_ang": 1.667, "bond_order": 0.72, "charge": -0.96, "hydrogen_bonds_accepted": 1}]}], "barrier": {"at_25_C_kJ_per_mol": {"ωB97M-V": 68.7, "PBE0-D3(BJ)": 71.7, "r²SCAN-D4": 61.4, "LC-ωPBE-D3(BJ)": 83.2, "ωB97M-V in C-PCM": 73.2}, "range_over_the_methods_kJ_per_mol": 21.8, "that_range_as_percent_of_ωB97M-V's_barrier": 32, "by_ωB97M-V_it_runs": "from the separate reactants to saddle 1", "its_parts_by_ωB97M-V_kJ_per_mol": {"energy_in_a_vacuum": 42.7, "the_continuum": -49.1, "zero_point_energy": 13.1, "thermal_enthalpy": -3.2, "minus_T_times_entropy": 65.2}, "the_same_rise_by_the_structures'_B3LYP-D4_kJ_per_mol": 71.5}, "rates": [{"celsius": 25, "barrier_by_ωB97M-V_kJ_per_mol": 68.7, "log10_of_the_rate_per_second_with_1_mol_per_L_of_etchant_with_its_parts_together": {"ωB97M-V": 0.8, "PBE0-D3(BJ)": 0.2, "r²SCAN-D4": 2.0, "LC-ωPBE-D3(BJ)": -1.8, "ωB97M-V in C-PCM": 0.0}}, {"celsius": 80, "barrier_by_ωB97M-V_kJ_per_mol": 80.6, "log10_of_the_rate_per_second_with_1_mol_per_L_of_etchant_with_its_parts_together": {"ωB97M-V": 0.9, "PBE0-D3(BJ)": 0.5, "r²SCAN-D4": 2.0, "LC-ωPBE-D3(BJ)": -1.2, "ωB97M-V in C-PCM": 0.3}}], "net_reaction": {"about": "That bond's reaction with the neutral reagent, between separate molecules in the continuum with no explicit water, each at 1 mol/L but for water, which is pure. The path's own products may differ from these, as by taking up water. Against eight measured equilibria, ωB97M-V's net reactions are 28 kJ/mol (109%) too favourable for the four in which HF replaces a borate's OH, and 6 (47%) off on average for the rest.", "smiles": "OO + O[Si]([GeH3])([GeH3])[GeH3] >> O + O[Si]([GeH3])([GeH3])[O][GeH3]", "free_energy_at_25_C_kJ_per_mol": {"ωB97M-V": -446.1, "PBE0-D3(BJ)": -423.2, "r²SCAN-D4": -434.9, "LC-ωPBE-D3(BJ)": -439.2, "CCSD(T)": -451.6, "ωB97M-V in C-PCM": -443.7}, "energy_without_thermal_terms_by_ωB97M-V_kJ_per_mol": -460.7}, "other_saddles_or_held_points": {"about": "These are the structures' own B3LYP-D4 energies, with no thermal terms, above the reactants' complex. None is on the paths above.", "list": [{"between": ["intermediate 1", "a side reaction's product"], "is_a_saddle": true, "energy_kJ_per_mol": 88.5, "changing_bonds_ang": ["O–Si 1.95", "O–H 1.07", "N–H 1.30", "O–H 1.20", "O–H 1.42"]}]}, "starts_in_the_search": 8998, "series": ["Si–GeH₃, with OH or GeH₃ on the centre, in which what changes is the number of GeH₃ groups on the centre", "Si(OH)–GeH₃, with SiH₃ or GeH₃ on the centre, in which what changes is the number of GeH₃ groups on the centre", "M(OH) with three M′H₃ groups, one of which leaves, in which what changes is the elements M and M′", "Si(GeH₃)₂(OH)–GeH₃ with each etchant"], "structures_ang": {"the separate cluster": ["O -1.601 1.310 -0.637", "Si -0.357 0.302 -0.127", "Ge -1.096 -1.977 -0.010", "Ge 0.245 1.088 2.049", "Ge 1.526 0.444 -1.608", "H -1.980 1.153 -1.516", "H -2.286 -2.132 0.962", "H -1.546 -2.491 -1.396", "H 0.051 -2.884 0.485", "H -0.954 1.015 3.019", "H 0.738 2.549 1.998", "H 1.381 0.213 2.617", "H 2.654 -0.492 -1.122", "H 1.140 0.020 -3.042", "H 2.087 1.881 -1.673"], "the reactants' complex": ["O -0.190 0.132 0.194", "Si -0.554 0.136 1.777", "Ge -2.920 0.349 2.145", "Ge 0.530 1.948 2.926", "Ge 0.153 -1.907 2.833", "O 1.202 2.035 -0.878", "O 2.502 1.418 -1.009", "N 1.185 -1.813 -0.989", "O -2.010 0.148 -1.707", "O 1.948 -0.143 -3.171", "O -0.547 0.497 -3.968", "H 0.652 1.308 -0.430", "H -3.273 0.337 3.651", "H -3.711 -0.807 1.485", "H -3.483 1.666 1.558", "H 2.069 1.884 2.780", "H 0.217 1.932 4.442", "H 0.085 3.329 2.387", "H -0.169 -1.927 4.346", "H 1.678 -2.130 2.688", "H -0.536 -3.144 2.206", "H -0.645 1.432 -4.205", "H 2.404 0.895 -1.846", "H 1.964 -2.141 -0.409", "H 1.555 -1.380 -1.859", "H 0.621 -1.064 -0.461", "H -1.346 0.122 -0.953", "H -2.456 -0.712 -1.683", "H 1.060 0.119 -3.539", "H 2.531 -0.285 -3.932", "H -1.104 0.377 -3.153", "H 0.587 -2.610 -1.224"], "saddle 1": ["O -0.030 1.779 -0.196", "Si -1.505 0.971 -0.111", "Ge -2.819 1.019 -2.108", "Ge -2.634 2.508 1.392", "Ge -1.697 -1.089 1.093", "O -0.181 -0.498 -1.586", "O 0.825 0.351 -2.241", "N 2.040 -2.073 1.450", "O 1.037 -2.712 -1.037", "O 2.039 0.778 1.317", "O 3.259 -0.124 -1.009", "H 0.466 1.476 -1.002", "H -1.987 1.568 -3.290", "H -3.320 -0.388 -2.504", "H -4.076 1.921 -1.990", "H -4.108 2.098 1.653", "H -2.694 3.962 0.849", "H -1.979 2.619 2.796", "H -0.639 -1.191 2.215", "H -3.078 -1.131 1.795", "H -1.593 -2.365 0.233", "H 2.007 -1.035 1.524", "H 1.688 0.062 -1.851", "H 1.681 -2.361 0.496", "H 1.454 -2.488 2.180", "H 3.006 -2.394 1.570", "H 0.549 -1.847 -1.282", "H 1.256 1.218 0.905", "H 2.385 1.397 1.976", "H 3.913 0.480 -1.390", "H 1.748 -2.802 -1.688", "H 2.988 0.292 -0.159"], "intermediate 1": ["O 0.370 1.307 -0.224", "Si -1.167 0.577 -0.336", "Ge -2.785 1.481 -1.869", "Ge -1.831 2.226 1.504", "Ge -1.845 -1.271 1.083", "O -0.593 -0.736 -1.481", "O -0.069 -0.252 -2.764", "N 1.731 0.270 2.008", "O 2.963 -1.568 0.263", "O 0.891 -2.900 -0.795", "O 2.428 0.212 -1.738", "H 1.078 0.976 -0.823", "H -4.156 1.628 -1.160", "H -2.407 2.915 -2.326", "H -3.048 0.669 -3.165", "H -3.287 2.177 2.077", "H -1.677 3.737 1.113", "H -0.958 2.138 2.805", "H -0.921 -1.339 2.330", "H -3.265 -0.987 1.638", "H -1.885 -2.711 0.506", "H 1.055 -0.173 2.641", "H 0.892 -0.143 -2.564", "H 1.214 0.821 1.285", "H 2.279 -0.466 1.508", "H 2.356 0.878 2.546", "H 3.758 -2.112 0.371", "H 0.331 -2.119 -1.051", "H 0.338 -3.401 -0.176", "H 2.807 -0.408 -1.069", "H 2.244 -2.176 -0.064", "H 3.161 0.749 -2.074"], "saddle 2": ["O 0.069 1.765 -0.948", "Si -1.168 0.599 -0.608", "Ge -3.036 1.339 -1.924", "Ge -1.499 1.460 1.650", "Ge -2.244 -1.630 0.105", "O -0.355 -0.721 -1.393", "O 0.745 -0.273 -2.522", "N 1.535 -0.941 2.184", "O 1.441 -2.522 -0.140", "O 2.194 1.363 0.687", "O 3.169 -0.537 -1.048", "H 0.528 1.505 -1.773", "H -3.086 2.878 -2.115", "H -3.017 0.729 -3.350", "H -4.396 0.935 -1.302", "H -2.997 1.785 1.891", "H -0.717 2.758 1.987", "H -1.133 0.447 2.770", "H -1.379 -2.566 0.997", "H -3.457 -1.244 1.011", "H -2.848 -2.550 -0.995", "H 1.793 -0.019 1.766", "H 1.582 -0.430 -2.026", "H 1.464 -1.638 1.403", "H 0.629 -0.857 2.659", "H 2.247 -1.237 2.859", "H 0.698 -2.030 -0.551", "H 1.414 1.634 0.134", "H 2.590 2.180 1.024", "H 3.996 -0.337 -1.511", "H 2.226 -2.056 -0.497", "H 3.010 0.210 -0.425"], "the products' complex": ["O 1.215 -0.124 -0.268", "Si 0.133 -1.256 0.103", "Ge -0.031 -2.904 -1.637", "Ge 0.711 -2.295 2.199", "Ge -2.335 0.186 1.559", "O 0.927 0.881 -2.707", "O -1.409 -0.631 0.213", "N 0.819 2.404 0.567", "O -1.644 3.210 -0.601", "O 3.586 -0.089 0.970", "O -1.790 0.939 -2.124", "H 1.194 0.213 -3.356", "H -0.487 -2.284 -2.981", "H -1.042 -4.028 -1.301", "H 1.325 -3.601 -1.910", "H 0.676 -1.293 3.380", "H -0.226 -3.466 2.584", "H 2.147 -2.872 2.155", "H -3.503 0.876 0.846", "H -2.789 -0.929 2.512", "H -1.381 1.177 2.241", "H 1.106 0.464 -1.812", "H 1.587 2.996 0.240", "H 0.979 1.393 0.256", "H 0.781 2.447 1.590", "H -0.086 2.753 0.174", "H -1.771 2.417 -1.183", "H -2.356 3.151 0.055", "H 2.704 -0.131 0.504", "H 3.580 -0.855 1.563", "H -1.758 0.322 -1.361", "H -0.863 0.930 -2.466"]}, "run_times": ["search by a learned potential (OrbMol-v2) plus a model of solvation (32 atoms): 1,349 s on 32 vCPUs (AMD EPYC).", "convergence of saddles, with the descents to their ends, by B3LYP-D4 in C-PCM water, in PySCF, 7 runs (32 atoms): 118 to 1,774 s each on 16 vCPUs (AMD EPYC, Intel Xeon).", "relaxation of the lowest candidates by B3LYP-D4 in C-PCM water, in PySCF, 3 runs (32 atoms): 771 to 1,079 s each on 16 vCPUs (AMD EPYC, Intel Xeon).", "vibrations by B3LYP-D4 in C-PCM water, in PySCF, 5 runs (32 atoms): 1,118 to 3,360 s each on 32 vCPUs (AMD EPYC, Intel Xeon).", "search by a learned potential (OrbMol-v2) plus a model of solvation, 3 runs (15 to 17 atoms): 23 to 508 s each on 16 vCPUs (AMD EPYC).", "relaxation of the lowest candidates by B3LYP-D4 in C-PCM water, in PySCF, 2 runs (15 to 16 atoms): 36 to 422 s each on 8 vCPUs (AMD EPYC).", "vibrations by B3LYP-D4 in C-PCM water, in PySCF, 3 runs (15 to 17 atoms): 131 to 282 s each on 16 vCPUs (AMD EPYC, Intel Xeon).", "relaxation of the lowest candidates by B3LYP-D4 in C-PCM water, in PySCF, 3 runs (3 to 17 atoms): 17 to 174 s each on 4 vCPUs (AMD EPYC).", "search by a learned potential (OrbMol-v2) plus a model of solvation, 2 runs (3 to 4 atoms): 10 to 60 s each on 4 vCPUs (AMD EPYC).", "vibrations by B3LYP-D4 in C-PCM water, in PySCF, 2 runs (3 to 4 atoms): 7 to 13 s each on 4 vCPUs (AMD EPYC).", "def2-TZVPD single points in PySCF, in four functionals in SMD water, and in ωB97M-V also in C-PCM and a vacuum, 5 runs (32 atoms): 797 to 1,293 s each on 8 vCPUs (AMD EPYC, Intel Xeon).", "def2-TZVPD single points in PySCF, in four functionals in SMD water, and in ωB97M-V also in C-PCM and a vacuum, 5 runs (3 to 17 atoms): 18 to 400 s each on 4 vCPUs (AMD EPYC)."]}